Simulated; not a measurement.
{"series": "Ions by the loss of Me from GaMeX2, in the gas", "what_changes": "the ligand X", "about": "These values are gathered from the members' own records, and the series may have further members that aren't given here. A pair of members is compared in the methods that have both. The methods disagree on it if two put it in opposite orders, each by more than any stated margin, and it's otherwise too close to tell if one is within that margin. Signs are counted likewise. A percentage is null where the mean size is within the margin. Agreement between methods doesn't show that they're right.", "quantities": [{"quantity": "the threshold at 0 K of dissociative attachment, with the electron on what is lost, in eV", "methods_and_checks": ["A threshold is the least energy that an electron has to bring for the parts at rest, with no barrier or resonance calculated, and a negative one means that the step gives out energy. Single points in PySCF, in a triple-zeta basis with diffuse functions (quadruple zeta for CCSD(T)), on ωB97X-D3(BJ) structures, with a shared spin–orbit shift and, unless the value is vertical, zero-point energy. A member may never have been made. Each ion has the lowest form that any start reached. Other isomers weren't searched for, and may lie lower. Thresholds of attachment aren't checked against measurements."], "members": [{"member": "e⁻ + GaH2Me → GaH2 + CH3⁻ (X = H)", "ωB97M-V": 3.17, "PBE0-D3(BJ)": 3.2, "r²SCAN-D4": 3.11, "B2GP-PLYP-D3(BJ)": 3.23, "CCSD(T)": 3.18}, {"member": "e⁻ + GaMeF2 → GaF2 + CH3⁻ (X = F)", "ωB97M-V": 3.26, "PBE0-D3(BJ)": 3.3, "r²SCAN-D4": 3.2, "B2GP-PLYP-D3(BJ)": 3.33, "CCSD(T)": 3.32}, {"member": "e⁻ + GaMeCl2 → GaCl2 + CH3⁻ (X = Cl)", "ωB97M-V": 3.16, "PBE0-D3(BJ)": 3.19, "r²SCAN-D4": 3.1, "B2GP-PLYP-D3(BJ)": 3.22, "CCSD(T)": 3.21}, {"member": "e⁻ + GaMeBr2 → GaBr2 + CH3⁻ (X = Br)", "ωB97M-V": 3.05, "PBE0-D3(BJ)": 3.08, "r²SCAN-D4": 2.99, "B2GP-PLYP-D3(BJ)": 3.11, "CCSD(T)": 3.1}, {"member": "e⁻ + GaMeI2 → GaI2 + CH3⁻ (X = I)", "ωB97M-V": 2.92, "PBE0-D3(BJ)": 2.95, "r²SCAN-D4": 2.85, "B2GP-PLYP-D3(BJ)": 2.96, "CCSD(T)": 2.96}, {"member": "e⁻ + GaMe(NH2)2 → Ga(NH2)2 + CH3⁻ (X = NH2, amido)", "ωB97M-V": 3.32, "PBE0-D3(BJ)": 3.33, "r²SCAN-D4": 3.21, "B2GP-PLYP-D3(BJ)": 3.37, "CCSD(T)": 3.34}, {"member": "e⁻ + GaMe(NMe2)2 → Ga(NMe2)2 + CH3⁻ (X = NMe2, dimethylamido)", "ωB97M-V": 3.26, "PBE0-D3(BJ)": 3.25, "r²SCAN-D4": 3.11, "B2GP-PLYP-D3(BJ)": 3.28}, {"member": "e⁻ + GaMe(OH)2 → Ga(OH)2 + CH3⁻ (X = OH, hydroxo)", "ωB97M-V": 3.19, "PBE0-D3(BJ)": 3.21, "r²SCAN-D4": 3.09, "B2GP-PLYP-D3(BJ)": 3.25, "CCSD(T)": 3.24}, {"member": "e⁻ + GaMe(OMe)2 → Ga(OMe)2 + CH3⁻ (X = OMe, methoxo)", "ωB97M-V": 3.21, "PBE0-D3(BJ)": 3.2, "r²SCAN-D4": 3.08, "B2GP-PLYP-D3(BJ)": 3.25, "CCSD(T)": 3.26}], "agreement": {"margin": 0.05, "all methods": {"on_each_member's_sign": {"agree": 9, "disagree": 0}, "on_each_pair's_order": {"agree": 23, "disagree": 0, "too_close_to_tell": 13}}, "PBE0-D3(BJ) against ωB97M-V": {"on_each_member's_sign": {"agree": 9, "disagree": 0}, "on_each_pair's_order": {"agree": 24, "disagree": 0, "too_close_to_tell": 12}, "mean_difference": 0.0189, "mean_absolute_difference_as_percent_of_the_mean_size": 0.7, "mean_absolute_difference_in_changes_between_members_as_percent_of_their_mean_size": 15.0}, "r²SCAN-D4 against ωB97M-V": {"on_each_member's_sign": {"agree": 9, "disagree": 0}, "on_each_pair's_order": {"agree": 23, "disagree": 0, "too_close_to_tell": 13}, "mean_difference": -0.0889, "mean_absolute_difference_as_percent_of_the_mean_size": 2.8, "mean_absolute_difference_in_changes_between_members_as_percent_of_their_mean_size": 28.7}, "B2GP-PLYP-D3(BJ) against ωB97M-V": {"on_each_member's_sign": {"agree": 9, "disagree": 0}, "on_each_pair's_order": {"agree": 24, "disagree": 0, "too_close_to_tell": 12}, "mean_difference": 0.0511, "mean_absolute_difference_as_percent_of_the_mean_size": 1.6, "mean_absolute_difference_in_changes_between_members_as_percent_of_their_mean_size": 12.6}, "CCSD(T) against ωB97M-V": {"on_each_member's_sign": {"agree": 8, "disagree": 0}, "on_each_pair's_order": {"agree": 20, "disagree": 0, "too_close_to_tell": 8}, "mean_difference": 0.0413, "mean_absolute_difference_as_percent_of_the_mean_size": 1.3, "mean_absolute_difference_in_changes_between_members_as_percent_of_their_mean_size": 13.2}}}, {"quantity": "the threshold at 0 K of dissociative ionisation, in eV", "methods_and_checks": ["A threshold is the least energy that an electron has to bring for the parts at rest, with no barrier or resonance calculated, and a negative one means that the step gives out energy. Single points in PySCF, in a triple-zeta basis with diffuse functions (quadruple zeta for CCSD(T)), on ωB97X-D3(BJ) structures, with a shared spin–orbit shift and, unless the value is vertical, zero-point energy. A member may never have been made. Each ion has the lowest form that any start reached. Other isomers weren't searched for, and may lie lower. The check that follows covers only the members that are marked as within it. On 16 measured thresholds of dissociative ionisation (of halomethanes, three hydrides and three carbonyls), ωB97M-V is off by a mean of 0.25 eV (2.1%), which passes the limit of 3% that was set beforehand, as do its trends."], "members": [{"member": "e⁻ + GaH2Me → GaH2⁺ + CH3 + 2 e⁻ (X = H)", "ωB97M-V": 10.18, "PBE0-D3(BJ)": 10.17, "r²SCAN-D4": 10.14, "B2GP-PLYP-D3(BJ)": 10.13, "CCSD(T)": 10.24}, {"member": "e⁻ + GaMeF2 → GaF2⁺ + CH3 + 2 e⁻ (X = F)", "ωB97M-V": 12.58, "PBE0-D3(BJ)": 12.53, "r²SCAN-D4": 12.45, "B2GP-PLYP-D3(BJ)": 12.51, "CCSD(T)": 12.6}, {"member": "e⁻ + GaMeCl2 → GaCl2⁺ + CH3 + 2 e⁻ (X = Cl)", "ωB97M-V": 11.34, "PBE0-D3(BJ)": 11.29, "r²SCAN-D4": 11.24, "B2GP-PLYP-D3(BJ)": 11.28, "CCSD(T)": 11.38}, {"member": "e⁻ + GaMeBr2 → GaBr2⁺ + CH3 + 2 e⁻ (X = Br)", "ωB97M-V": 10.93, "PBE0-D3(BJ)": 10.86, "r²SCAN-D4": 10.8, "B2GP-PLYP-D3(BJ)": 10.83, "CCSD(T)": 10.95}, {"member": "e⁻ + GaMeI2 → GaI2⁺ + CH3 + 2 e⁻ (X = I)", "ωB97M-V": 10.4, "PBE0-D3(BJ)": 10.3, "r²SCAN-D4": 10.22, "B2GP-PLYP-D3(BJ)": 10.23, "CCSD(T)": 10.34}, {"member": "e⁻ + GaMe(NH2)2 → Ga(NH2)2⁺ + CH3 + 2 e⁻ (X = NH2, amido)", "ωB97M-V": 9.95, "PBE0-D3(BJ)": 9.88, "r²SCAN-D4": 9.82, "B2GP-PLYP-D3(BJ)": 9.91, "CCSD(T)": 10.04}, {"member": "e⁻ + GaMe(NMe2)2 → Ga(NMe2)2⁺ + CH3 + 2 e⁻ (X = NMe2, dimethylamido)", "ωB97M-V": 9.51, "PBE0-D3(BJ)": 9.41, "r²SCAN-D4": 9.31, "B2GP-PLYP-D3(BJ)": 9.37}, {"member": "e⁻ + GaMe(OH)2 → Ga(OH)2⁺ + CH3 + 2 e⁻ (X = OH, hydroxo)", "ωB97M-V": 11.02, "PBE0-D3(BJ)": 10.94, "r²SCAN-D4": 10.87, "B2GP-PLYP-D3(BJ)": 10.94, "CCSD(T)": 11.06}, {"member": "e⁻ + GaMe(OMe)2 → Ga(OMe)2⁺ + CH3 + 2 e⁻ (X = OMe, methoxo)", "ωB97M-V": 10.66, "PBE0-D3(BJ)": 10.57, "r²SCAN-D4": 10.47, "B2GP-PLYP-D3(BJ)": 10.5, "CCSD(T)": 10.67}], "agreement": {"margin": 0.05, "all methods": {"on_each_member's_sign": {"agree": 9, "disagree": 0}, "on_each_pair's_order": {"agree": 36, "disagree": 0}}, "PBE0-D3(BJ) against ωB97M-V": {"on_each_member's_sign": {"agree": 9, "disagree": 0}, "on_each_pair's_order": {"agree": 36, "disagree": 0}, "mean_difference": -0.0689, "mean_absolute_difference_as_percent_of_the_mean_size": 0.6, "mean_absolute_difference_in_changes_between_members_as_percent_of_their_mean_size": 3.2}, "r²SCAN-D4 against ωB97M-V": {"on_each_member's_sign": {"agree": 9, "disagree": 0}, "on_each_pair's_order": {"agree": 36, "disagree": 0}, "mean_difference": -0.139, "mean_absolute_difference_as_percent_of_the_mean_size": 1.3, "mean_absolute_difference_in_changes_between_members_as_percent_of_their_mean_size": 5.5}, "B2GP-PLYP-D3(BJ) against ωB97M-V": {"on_each_member's_sign": {"agree": 9, "disagree": 0}, "on_each_pair's_order": {"agree": 36, "disagree": 0}, "mean_difference": -0.0967, "mean_absolute_difference_as_percent_of_the_mean_size": 0.9, "mean_absolute_difference_in_changes_between_members_as_percent_of_their_mean_size": 5.6}, "CCSD(T) against ωB97M-V": {"on_each_member's_sign": {"agree": 8, "disagree": 0}, "on_each_pair's_order": {"agree": 28, "disagree": 0}, "mean_difference": 0.0275, "mean_absolute_difference_as_percent_of_the_mean_size": 0.4, "mean_absolute_difference_in_changes_between_members_as_percent_of_their_mean_size": 5.2}}}, {"quantity": "the threshold at 0 K of dissociative attachment, with the electron on what remains, in eV", "methods_and_checks": ["A threshold is the least energy that an electron has to bring for the parts at rest, with no barrier or resonance calculated, and a negative one means that the step gives out energy. Single points in PySCF, in a triple-zeta basis with diffuse functions (quadruple zeta for CCSD(T)), on ωB97X-D3(BJ) structures, with a shared spin–orbit shift and, unless the value is vertical, zero-point energy. A member may never have been made. Each ion has the lowest form that any start reached. Other isomers weren't searched for, and may lie lower. Thresholds of attachment aren't checked against measurements."], "members": [{"member": "e⁻ + GaH2Me → GaH2⁻ + CH3 (X = H)", "ωB97M-V": 2.04, "PBE0-D3(BJ)": 2.01, "r²SCAN-D4": 1.88, "B2GP-PLYP-D3(BJ)": 2.11, "CCSD(T)": 2.05}, {"member": "e⁻ + GaMeF2 → GaF2⁻ + CH3 (X = F)", "ωB97M-V": 0.39, "PBE0-D3(BJ)": 0.44, "r²SCAN-D4": 0.3, "B2GP-PLYP-D3(BJ)": 0.44, "CCSD(T)": 0.47}, {"member": "e⁻ + GaMeCl2 → GaCl2⁻ + CH3 (X = Cl)", "ωB97M-V": 0.1, "PBE0-D3(BJ)": 0.14, "r²SCAN-D4": 0.02, "B2GP-PLYP-D3(BJ)": 0.14, "CCSD(T)": 0.16}, {"member": "e⁻ + GaMeBr2 → GaBr2⁻ + CH3 (X = Br)", "ωB97M-V": -0.06, "PBE0-D3(BJ)": -0.03, "r²SCAN-D4": -0.13, "B2GP-PLYP-D3(BJ)": -0.02, "CCSD(T)": -0.01}, {"member": "e⁻ + GaMeI2 → GaI2⁻ + CH3 (X = I)", "ωB97M-V": -0.24, "PBE0-D3(BJ)": -0.2, "r²SCAN-D4": -0.3, "B2GP-PLYP-D3(BJ)": -0.17, "CCSD(T)": -0.18}, {"member": "e⁻ + GaMe(NH2)2 → Ga(NH2)2⁻ + CH3 (X = NH2, amido)", "ωB97M-V": 1.91, "PBE0-D3(BJ)": 1.91, "r²SCAN-D4": 1.73, "B2GP-PLYP-D3(BJ)": 1.91, "CCSD(T)": 1.9}, {"member": "e⁻ + GaMe(NMe2)2 → Ga(NMe2)2⁻ + CH3 (X = NMe2, dimethylamido)", "ωB97M-V": 1.63, "PBE0-D3(BJ)": 1.62, "r²SCAN-D4": 1.42, "B2GP-PLYP-D3(BJ)": 1.66}, {"member": "e⁻ + GaMe(OH)2 → Ga(OH)2⁻ + CH3 (X = OH, hydroxo)", "ωB97M-V": 1.15, "PBE0-D3(BJ)": 1.19, "r²SCAN-D4": 1.03, "B2GP-PLYP-D3(BJ)": 1.18, "CCSD(T)": 1.19}, {"member": "e⁻ + GaMe(OMe)2 → Ga(OMe)2⁻ + CH3 (X = OMe, methoxo)", "ωB97M-V": 1.0, "PBE0-D3(BJ)": 1.02, "r²SCAN-D4": 0.87, "B2GP-PLYP-D3(BJ)": 1.06, "CCSD(T)": 1.08}], "agreement": {"margin": 0.05, "all methods": {"on_each_member's_sign": {"agree": 7, "disagree": 0, "too_close_to_tell": 2}, "on_each_pair's_order": {"agree": 36, "disagree": 0}}, "PBE0-D3(BJ) against ωB97M-V": {"on_each_member's_sign": {"agree": 8, "disagree": 0, "too_close_to_tell": 1}, "on_each_pair's_order": {"agree": 36, "disagree": 0}, "mean_difference": 0.02, "mean_absolute_difference_as_percent_of_the_mean_size": 3.1, "mean_absolute_difference_in_changes_between_members_as_percent_of_their_mean_size": 3.0}, "r²SCAN-D4 against ωB97M-V": {"on_each_member's_sign": {"agree": 8, "disagree": 0, "too_close_to_tell": 1}, "on_each_pair's_order": {"agree": 36, "disagree": 0}, "mean_difference": -0.122, "mean_absolute_difference_as_percent_of_the_mean_size": 12.9, "mean_absolute_difference_in_changes_between_members_as_percent_of_their_mean_size": 6.0}, "B2GP-PLYP-D3(BJ) against ωB97M-V": {"on_each_member's_sign": {"agree": 8, "disagree": 0, "too_close_to_tell": 1}, "on_each_pair's_order": {"agree": 36, "disagree": 0}, "mean_difference": 0.0433, "mean_absolute_difference_as_percent_of_the_mean_size": 4.6, "mean_absolute_difference_in_changes_between_members_as_percent_of_their_mean_size": 2.5}, "CCSD(T) against ωB97M-V": {"on_each_member's_sign": {"agree": 7, "disagree": 0, "too_close_to_tell": 1}, "on_each_pair's_order": {"agree": 28, "disagree": 0}, "mean_difference": 0.0462, "mean_absolute_difference_as_percent_of_the_mean_size": 5.7, "mean_absolute_difference_in_changes_between_members_as_percent_of_their_mean_size": 3.6}}}]}